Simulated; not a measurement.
{"property": "hyperfine couplings of a paramagnetic defect, as ESR and ENDOR would see them", "host": "Hf₀.₅Zr₀.₅O₂ in hafnia's polar orthorhombic form, with Hf and Zr in alternate (001) planes", "formula": "HfZrO4", "defect": "Al on a site of Hf next to Al on a site of Hf", "symbol": "Al_Hf–Al_Hf", "charge": -1, "spin_S": "1/2", "method": "Every coupling is calculated by DFT, and not measured, in the plane-wave PAW program VASP 6.6.1 (a patched build), with the tensors as in Szász, Hornos, Marsman and Gali (Phys. Rev. B 88, 075202). Each is under its method's name: the screened hybrid HSE06; DD-PBE0, an unscreened hybrid with a share of 1/ε∞ = 0.205 of exact exchange (with ε∞ from r²SCAN in our DFT code); the meta-GGA r²SCAN; or the GGA PBEsol. With less exact exchange a trapped carrier tends to spread further. The cell has 144 sites, on r²SCAN's lattice from our DFT code, with the Γ point alone, a cutoff of 400 eV and the PAW files Al_GW, Hf_sv, O and Zr_sv_GW. The starting structure and the spin came from an earlier search over sites, shapes and spins, in r²SCAN and HSE06 in our DFT code. HSE06 relaxed it at that spin, aiming at forces under 0.05 eV/Å. Each method was then made self-consistent at that one structure and spin, from HSE06's orbitals. The contact term includes VASP's perturbative term for the core's polarisation at O, which VASP finds with a GGA's potential in every method. It leaves out the frozen core's polarisation at Al, Hf and Zr. No quadrupole coupling is given for Hf, as the field gradient there depends too much on the PAW file or on spin–orbit coupling. The calculation is scalar-relativistic, with no spin–orbit coupling, and so has no g shift and no orbital term. It has no vibrations either. Nuclear spins, moments and abundances are from EasySpin's table, after Stone (IAEA INDC(NDS)-0658 and 0650).", "lab_check": "For nuclei other than transition-metal guests' own, the method passed its check against 73 measured couplings of 45 centres: HSE06's median error in a coupling's size was 7%, with 65 within 30%. DD-PBE0's was 7%, r²SCAN's 10% and PBEsol's 19%. HSE06's median error in 16 measured quadrupole couplings' sizes was 8%, and 58 of 71 centres had the point group of their source's model. Signs weren't checked, and many of the measured values were read from abstracts or from others' tables. Another 8 measured centres have no finished calculation.", "known_error": "In tests in HSE06 on a few centres, the largest coupling of the atom with the most spin changed by up to 7% in a cell twice as large (5 centres, in SiC, AlN, Si₃N₄ and HfO₂), by up to 3% with a higher cutoff and finer grids (9 centres), and by under 1% when relaxed further (10). In the first two of those tests, weaker couplings changed by up to 11% and 6%. All of those were at the Γ point. For five more centres in smaller cells of InGaZnO₄, In₂O₃ and ZnO, three of them at a mean-value point, the higher cutoff and finer grids changed none by over 4%. In narrower gaps the spin reaches further, and the errors are larger: for Se⁺ in Si, in PBEsol, 512 sites on a mesh changed the nearest Si's coupling by about 20%, and a weaker one by over a factor of two. Each PAW file was tested on a few small radicals or free ions, against all-electron X2C in PySCF in the same functional, with the coupling's operator by our own code. Each isotope below has VASP's error in a for the worst test with s-like spin, and for the worst with pure p or d spin, whose a comes from polarisation alone, where there was such a test. Those errors are percentages of the all-electron HSE06 value, and a positive one lies on the side away from zero. With p or d spin, much of r²SCAN's and PBEsol's difference from HSE06 in a is this error in the core's treatment, so b and the atoms' spins compare the functionals more fairly. The field gradients weren't tested in that way. Quadrupole couplings of B, Zn, Ga, Ge and In may be somewhat off. Searching 61 defects again, with three times the random moves, found a lower state at 7 of their 183 stable charges (4%).", "definitions": "Couplings are for H = S·A·I, with the state's whole spin S, and include the sign of the isotope's magnetic moment. The isotropic part a is the contact term. The axial part b is half of the dipolar principal value of largest size, so an axial tensor has a + 2b along its axis and a − b across it. At g = 2, 28.0 MHz splits a line by 1 mT. Vzz is the electric field gradient's principal value of largest size, and η is |Vxx − Vyy|/|Vzz|. In the methods other than HSE06, b and Vzz are from the principal values whose axes lie nearest to HSE06's. An atom's spin is the net spin, in electrons, of all the space that is nearer to it than to any other atom, so a vacancy's is shared among its neighbours. The parts by angular momentum are those within its PAW sphere, which misses much of a diffuse orbital and can take in some of a neighbour's. Places are in Å from the defect's middle. They and the axes are in the Cartesian frame of the primitive cell below. A small v is a vacancy.", "notes": ["In the search this charge was never the lowest, at any Fermi level in the gap, so it would be seen only out of equilibrium, as after light or irradiation.", "The quadrupole coupling of Al may be somewhat too small, through its PAW file.", "A small a of Zr is rough, and wasn't used in finding the point group. The couplings were calculated with VASP's fine grid doubled. "], "structure_in_HSE06": {"in_words": "One Al lies 0.36 Å from a 7-fold site of Hf, with 6 O at 1.86 to 2.03 Å. One Al lies on a 7-fold site of Hf, with 5 O at 1.86 to 2.21 Å. Those two atoms are 4.01 Å apart.", "atoms_as_element_x_y_z_spin": ["Al 1.47 -1.37 0.02 -0.01", "Al -1.47 1.37 -0.02 0.00", "O 0.66 -0.05 -1.01 0.73", "O -2.74 2.35 0.92 0.00", "O -2.19 -0.10 -0.90 0.03", "O -0.87 0.42 1.47 0.00", "O 1.77 -0.31 1.58 0.00", "O -0.55 2.39 -1.36 0.00", "O 2.54 -2.61 1.04 0.00", "O 0.00 -2.29 0.88 0.00", "O 2.17 -2.59 -1.41 0.00", "O 2.89 -0.25 -0.91 0.23", "O -0.14 2.76 1.08 0.00", "O -3.20 2.57 -1.61 0.00", "O -0.57 -2.50 -1.65 0.01"]}, "spin_on_all_atoms_by_element": {"HSE06": {"Al": -0.01, "Hf": 0.0, "O": 1.02, "Zr": -0.01}, "DD-PBE0": {"Al": -0.01, "Hf": 0.0, "O": 1.02, "Zr": -0.01}, "r²SCAN": {"Al": -0.01, "Hf": 0.0, "O": 1.02, "Zr": -0.01}, "PBEsol": {"Al": -0.01, "Hf": 0.0, "O": 1.01, "Zr": -0.01}}, "isotopes": {"²⁷Al": {"I": "5/2", "γ/2π_MHz/T": 11.103, "Q_barn": 0.1466, "natural_abundance_percent": 100.0, "tests_on_radicals": {"with s-like spin": {"all_electron_a_in_HSE06_MHz": 640, "VASP's_error_percent": {"HSE06": -1, "r²SCAN": -5, "PBEsol": 0}}, "with pure p spin": {"all_electron_a_in_HSE06_MHz": -118, "VASP's_error_percent": {"HSE06": 4, "r²SCAN": 11, "PBEsol": -4}}, "VASP's_error_in_b_in_HSE06_percent": 0}}, "¹⁷O": {"I": "5/2", "γ/2π_MHz/T": -5.774, "Q_barn": -0.0256, "natural_abundance_percent": 0.038, "tests_on_radicals": {"with s-like spin": {"all_electron_a_in_HSE06_MHz": -275, "VASP's_error_percent": {"HSE06": 3, "r²SCAN": 15, "PBEsol": 6}}, "with pure p spin": {"all_electron_a_in_HSE06_MHz": -58.8, "VASP's_error_percent": {"HSE06": 5, "r²SCAN": 69, "PBEsol": 19}}, "VASP's_error_in_b_in_HSE06_percent": 2}}, "¹⁷⁷Hf": {"I": "7/2", "γ/2π_MHz/T": 1.728, "Q_barn": 3.37, "natural_abundance_percent": 18.6, "tests_on_radicals": {"with pure d spin": "none", "with s-like spin": {"all_electron_a_in_HSE06_MHz": 511, "VASP's_error_percent": {"HSE06": 10, "r²SCAN": 10, "PBEsol": 12}}, "VASP's_error_in_b_in_HSE06_percent": -7}}, "⁹¹Zr": {"I": "5/2", "γ/2π_MHz/T": -3.975, "Q_barn": -0.176, "natural_abundance_percent": 11.22, "tests_on_radicals": {"with pure d spin": {"all_electron_a_in_HSE06_MHz": 241, "VASP's_error_percent": {"HSE06": 16, "r²SCAN": 58}}, "with s-like spin": {"all_electron_a_in_HSE06_MHz": -255, "VASP's_error_percent": {"HSE06": -12, "r²SCAN": -9, "PBEsol": -10}}, "VASP's_error_in_b_in_HSE06_percent": 0}}}, "about_the_shells": "No symmetry was imposed on the runs. The approximate point group has those of the crystal's operations that keep the nearby atoms within 0.07 Å (0.2 Å in a flexible network, if its bonds match), and the main spins and their couplings within 15%, in HSE06 or on a mesh if one was run. Spins and tensors are averaged over it, since the supercell and its k-point often have less symmetry than the defect. Where they split like nuclei by more than that, the group found is too low. A shell is the nuclei of one element that lie about as far from the defect's middle and whose principal values match within about 5% of the largest, by symmetry or by chance. Its values are their mean, and its place, neighbours and axis are those of one of them. Only the defect's own atoms, those with the most spin and the most strongly coupled are given, and none that lies nearly as close to the defect's image in the next cell. The values are for one frozen structure, whose spin can be gathered on fewer atoms than ESR finds. A real centre that hops or tunnels between like distortions shows their average, and one on another of the host's sites may differ.", "approximate_point_group": "C1", "shells": [{"nucleus": "²⁷Al", "count": 1, "role": "the defect's own", "place_Å": "1.47 -1.37 0.02", "from_the_nearest_atom_with_the_most_spin_Å": 1.86, "neighbours": "6 O at 1.86 to 2.03 Å", "spin_on_each_atom": {"HSE06": -0.009, "DD-PBE0": -0.009, "r²SCAN": -0.009, "PBEsol": -0.006}, "spin_in_its_sphere_in_HSE06": {"s": -0.003, "p": -0.005, "d": -0.001}, "isotropic_a_MHz": {"HSE06": -30.8, "DD-PBE0": -29.8, "r²SCAN": -28.2, "PBEsol": -25.3}, "axial_b_MHz": {"HSE06": 1.34, "DD-PBE0": 1.32, "r²SCAN": 1.15, "PBEsol": 1.17}, "principal_values_in_HSE06_MHz": [-32.3, -32.1, -28.2], "axis_of_b_in_HSE06": "-0.41 0.76 -0.51", "quadrupole_coupling_eQVzz/h_MHz": {"HSE06": -5.95, "DD-PBE0": -6.01, "r²SCAN": -5.91, "PBEsol": -6.33}, "η_in_HSE06": 0.53}, {"nucleus": "²⁷Al", "count": 1, "role": "the defect's own", "place_Å": "-1.47 1.37 -0.02", "from_the_nearest_atom_with_the_most_spin_Å": 2.75, "neighbours": "5 O at 1.86 to 2.21 Å", "spin_on_each_atom": {"HSE06": -0.001, "DD-PBE0": -0.001, "r²SCAN": -0.002, "PBEsol": -0.001}, "spin_in_its_sphere_in_HSE06": {"s": -0.001, "p": -0.001}, "isotropic_a_MHz": {"HSE06": -4.31, "DD-PBE0": -4.24, "r²SCAN": -4.4, "PBEsol": -4.0}, "axial_b_MHz": {"HSE06": 0.58, "DD-PBE0": 0.57, "r²SCAN": 0.53, "PBEsol": 0.49}, "principal_values_in_HSE06_MHz": [-4.95, -4.83, -3.14], "axis_of_b_in_HSE06": "0.77 -0.52 -0.36", "quadrupole_coupling_eQVzz/h_MHz": {"HSE06": 6.79, "DD-PBE0": 6.76, "r²SCAN": 6.49, "PBEsol": 6.57}, "η_in_HSE06": 0.26}, {"nucleus": "¹⁷O", "count": 1, "role": "the one with the most spin in HSE06", "place_Å": "0.66 -0.05 -1.01", "neighbours": "1 Al at 1.86 Å and 1 Zr at 2.22 Å", "spin_on_each_atom": {"HSE06": 0.731, "DD-PBE0": 0.712, "r²SCAN": 0.683, "PBEsol": 0.601}, "spin_in_its_sphere_in_HSE06": {"s": 0.011, "p": 0.607}, "isotropic_a_MHz": {"HSE06": -47.4, "DD-PBE0": -42.9, "r²SCAN": -88.3, "PBEsol": -27.6}, "core's_part_of_a_in_HSE06_MHz": 97.4, "axial_b_MHz": {"HSE06": -113, "DD-PBE0": -111, "r²SCAN": -107, "PBEsol": -91.8}, "principal_values_in_HSE06_MHz": [-274, 66.3, 65.7], "axis_of_b_in_HSE06": "0.99 0.13 -0.05", "quadrupole_coupling_eQVzz/h_MHz": {"HSE06": -12.1, "DD-PBE0": -11.7, "r²SCAN": -11.0, "PBEsol": -9.2}, "η_in_HSE06": 0.48}, {"nucleus": "¹⁷O", "count": 1, "place_Å": "2.89 -0.25 -0.91", "from_the_nearest_atom_with_the_most_spin_Å": 2.24, "neighbours": "1 Al at 2.03 Å, 1 Hf at 2.05 Å, 1 Zr at 2.18 Å and 1 O at 2.24 Å", "spin_on_each_atom": {"HSE06": 0.232, "DD-PBE0": 0.242, "r²SCAN": 0.252, "PBEsol": 0.277}, "spin_in_its_sphere_in_HSE06": {"s": 0.009, "p": 0.201}, "isotropic_a_MHz": {"HSE06": -63.8, "DD-PBE0": -61.1, "r²SCAN": -72.7, "PBEsol": -49.0}, "core's_part_of_a_in_HSE06_MHz": 32.9, "axial_b_MHz": {"HSE06": -38.8, "DD-PBE0": -40.2, "r²SCAN": -41.4, "PBEsol": -43.5}, "principal_values_in_HSE06_MHz": [-141, -25.5, -24.6], "axis_of_b_in_HSE06": "0.97 -0.22 0.13", "quadrupole_coupling_eQVzz/h_MHz": {"HSE06": -2.61, "DD-PBE0": -2.8, "r²SCAN": -2.91, "PBEsol": -3.39}, "η_in_HSE06": 0.46}, {"nucleus": "¹⁷O", "count": 1, "place_Å": "-2.19 -0.10 -0.90", "from_the_nearest_atom_with_the_most_spin_Å": 2.86, "neighbours": "1 Al at 1.86 Å, 1 Zr at 2.17 Å and 1 Hf at 2.26 Å", "spin_on_each_atom": {"HSE06": 0.03, "DD-PBE0": 0.032, "r²SCAN": 0.04, "PBEsol": 0.052}, "spin_in_its_sphere_in_HSE06": {"s": 0.001, "p": 0.027}, "isotropic_a_MHz": {"HSE06": -6.17, "DD-PBE0": -5.85, "r²SCAN": -8.42, "PBEsol": -4.95}, "core's_part_of_a_in_HSE06_MHz": 4.45, "axial_b_MHz": {"HSE06": -5.46, "DD-PBE0": -5.74, "r²SCAN": -6.94, "PBEsol": -8.35}, "principal_values_in_HSE06_MHz": [-17.1, -0.77, -0.65], "axis_of_b_in_HSE06": "0.99 -0.10 0.01", "quadrupole_coupling_eQVzz/h_MHz": {"HSE06": 2.53, "DD-PBE0": 2.46, "r²SCAN": 2.24, "PBEsol": 2.08}, "η_in_HSE06": 0.89}, {"nucleus": "¹⁷⁷Hf", "count": 1, "place_Å": "3.85 1.42 -0.20", "from_the_nearest_atom_with_the_most_spin_Å": 3.61, "neighbours": "7 O at 2.05 to 2.31 Å", "spin_on_each_atom": {"HSE06": 0.001, "DD-PBE0": 0.001, "r²SCAN": 0.001, "PBEsol": 0.002}, "spin_in_its_sphere_in_HSE06": {"d": 0.001}, "isotropic_a_MHz": {"HSE06": -6.96, "DD-PBE0": -7.05, "r²SCAN": -8.68, "PBEsol": -8.59}, "axial_b_MHz": {"HSE06": 0.49, "DD-PBE0": 0.51, "r²SCAN": 0.48, "PBEsol": 0.53}, "principal_values_in_HSE06_MHz": [-7.46, -7.44, -5.99], "axis_of_b_in_HSE06": "-0.26 0.95 0.15"}, {"nucleus": "⁹¹Zr", "count": 1, "place_Å": "0.89 1.34 -2.73", "from_the_nearest_atom_with_the_most_spin_Å": 2.22, "neighbours": "7 O at 2.03 to 2.33 Å", "spin_on_each_atom": {"HSE06": -0.008, "DD-PBE0": -0.007, "r²SCAN": -0.008, "PBEsol": -0.006}, "spin_in_its_sphere_in_HSE06": {"s": -0.002, "d": -0.006}, "isotropic_a_MHz": {"HSE06": 5.85, "DD-PBE0": 5.22, "r²SCAN": 5.05, "PBEsol": 3.77}, "axial_b_MHz": {"HSE06": -0.55, "DD-PBE0": -0.56, "r²SCAN": -0.58, "PBEsol": -0.6}, "principal_values_in_HSE06_MHz": [6.65, 6.15, 4.74], "axis_of_b_in_HSE06": "0.43 -0.46 0.78", "quadrupole_coupling_eQVzz/h_MHz": {"HSE06": -34.9, "DD-PBE0": -34.5, "r²SCAN": -32.9, "PBEsol": -32.1}, "η_in_HSE06": 0.84}, {"nucleus": "⁹¹Zr", "count": 1, "place_Å": "3.47 -1.29 -2.73", "from_the_nearest_atom_with_the_most_spin_Å": 3.52, "neighbours": "7 O at 2.05 to 2.35 Å", "spin_on_each_atom": {"HSE06": -0.001, "DD-PBE0": -0.001, "r²SCAN": -0.001, "PBEsol": 0.0}, "spin_in_its_sphere_in_HSE06": {"s": -0.001, "d": -0.001}, "isotropic_a_MHz": {"HSE06": 2.95, "DD-PBE0": 2.95, "r²SCAN": 3.26, "PBEsol": 3.17}, "axial_b_MHz": {"HSE06": -0.33, "DD-PBE0": -0.35, "r²SCAN": -0.38, "PBEsol": -0.45}, "principal_values_in_HSE06_MHz": [3.47, 3.09, 2.3], "axis_of_b_in_HSE06": "0.37 0.33 0.87", "quadrupole_coupling_eQVzz/h_MHz": {"HSE06": -27.3, "DD-PBE0": -27.3, "r²SCAN": -26.4, "PBEsol": -26.9}, "η_in_HSE06": 0.75}], "agreement_between_methods": {"about": "Each is against HSE06. The overlap is 1 − Σ|s − s′|/Σ(|s| + |s′|) over all atoms, and is 1 where their spins are the same. The counts and the mean are over the shells above that have a principal value of 5 MHz or more in HSE06, and the mean is of the changes' sizes, in the principal value whose axis lies nearest to that of HSE06's largest. DD-PBE0 has nearly HSE06's share of exact exchange in this host, so their agreement is little test.", "DD-PBE0": {"overlap_of_the_atoms'_spins": 0.98, "shells_with_the_same_sign_of_a": "6 of 6", "same_strongest_shell": true, "mean_change_in_the_largest_principal_value_percent": 3}, "r²SCAN": {"overlap_of_the_atoms'_spins": 0.95, "shells_with_the_same_sign_of_a": "6 of 6", "same_strongest_shell": true, "mean_change_in_the_largest_principal_value_percent": 16}, "PBEsol": {"overlap_of_the_atoms'_spins": 0.88, "shells_with_the_same_sign_of_a": "6 of 6", "same_strongest_shell": true, "mean_change_in_the_largest_principal_value_percent": 21}}, "host_crystal": {"space_group": "Pc", "primitive_cell_Å": ["0.0000 5.0511 0.0000", "-0.0077 0.0000 5.0781", "5.2654 0.0000 -0.0080"], "supercell_matrix": [[-2, 1, -1], [1, -2, -1], [-1, -2, 1]], "nearest_image_Å": 12.5}, "run_times": ["a rough start in PBEsol or PBEsol+U, an HSE06 relaxation, and the couplings in HSE06 and then in the three other methods, in VASP (144 atoms): 12,949 s on 16 vCPUs (AMD EPYC)."]}